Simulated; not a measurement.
{"material": "amorphous SiO₂/largely crystalline HfO₂ with an oxide layer of 50% In and 50% Li", "family": "dipole layers between amorphous silica and largely crystalline hafnia", "design": {"dopant": "Li", "codopant": "In", "share": 50}, "added_cations_1e14_per_cm2": {"In": 3.63, "Li": 3.63}, "method": "Learned potentials made this structure. NEP89 quenched the two films, and PET-MAD relaxed them, and then, with every mass set to 25 u, melted the middle of the stack at 5000 K, held it at 3200 K for 4.5 ps, cooled it to 1400 K in 9 ps and then to 100 K, and relaxed it. r²SCAN at 500 eV (PAW, Γ point, dipole correction) then relaxed it for up to 12 steps, towards 0.12 eV/Å. Atoms tagged 0 stayed where the potentials put them, and those tagged 2 moved as one body. The undoped stacks' and crystalline oxides' values were calculated beforehand in the DFT code, with the same PAW files. A threshold shift is the vacuum step of a blank, which is the same stack with a layer of HfO₂, less this stack's.", "check_against_measurements": "This method missed its check: for six elements, differences between mean shifts were 0.32 V off, where 0.25 was allowed and predicting no change gives 0.44. That supports a large change's direction, and not its size. The other quantities are unchecked. No measured shift was compared for In. No measured shift was compared for Li.", "limits": "There is no silicon channel, gate metal or fixed charge, and the layer was put at the interface by hand. The potentials have no explicit long-range electrostatics. PET-MAD's energies favour large dipoles more than r²SCAN's do, so it probably exaggerates differences between layers. The slab's free faces can set its gap. The melt's height is fixed by an assumed volume for each oxide, which the added thickness mostly repeats.", "note": "This is one small glass. Its step scatters from glass to glass by 0.6 to 1.2 V, depending on the layer, so only the mean of many is a prediction. A state's shares are as the DFT code divides it among the atoms, and another division would give other shares.", "zero_of_the_shifts": "The blank only adds HfO₂ to HfO₂, which should shift nothing, yet its vacuum step lies 0.26 ± 0.05 V from that of the stack with no layer, for an unknown cause. So the zero of these shifts is unsure by about that much, and those from the blank were mostly more negative than the measured ones.", "threshold_shift_of_all_cells_V": {"mean": -0.662, "standard_error": 0.074, "cells": 127, "mean_from_the_stack_with_no_layer": -0.394}, "r2SCAN": {"vacuum_step_hafnia_less_silica_eV": -1.296, "slab_gap_eV": 3.703, "highest_filled_state_shares": {"O": 0.95, "Si": 0.03, "Hf": 0.0, "Li": 0.01, "In": 0.01}, "lowest_empty_state_shares": {"O": 0.55, "Si": 0.03, "Hf": 0.11, "Li": 0.03, "In": 0.28}, "threshold_shift_V": 0.27, "largest_force_left_eV_per_angstrom": 0.186, "dopants": {"In": {"effective_coordination_number": 4.47, "oxygen_bond_angstrom": 2.096, "share_of_its_oxygens_on_Si": 0.57, "share_of_its_oxygens_on_Hf": 0.43}, "Li": {"effective_coordination_number": 2.86, "oxygen_bond_angstrom": 1.915, "share_of_its_oxygens_on_Si": 0.36, "share_of_its_oxygens_on_Hf": 0.64}}, "Si_O_Si_bridges": 42, "oxygens_on_one_Si": 12, "O_O_bonds": 0}, "structure_from_the_learned_potentials": {"cell_angstrom": [10.5, 10.5, 28.0], "elements": "O Si O Si O O O O O O Si O Si O O O O Si O Si O O O Si O O Si O O O O Si Si Si O O Si O Si O O O O O O O Si Si Si O Si O Si Si O Si O O O O Si O Si Si O O O O O O Si O O Hf O O O O O O O Hf O O Hf O O Hf Hf Hf Hf O O O O O Hf O O O O O Hf O Hf Hf Hf O Hf O Hf Hf O O O Hf O Hf Hf O O O O Hf O O O O O O Hf O O Hf O O Hf O O Hf Hf O O O O Li O In Li O O O O In In In Li O Li O", "tags": "1000110001011011010110111001100111110001110011100010011110000100000001001121121222111222111222112121122121211221121121122122122221122211211222111111111111111111", "positions_angstrom": [[1.502, 3.344, 10.168], [8.499, 0.38, 6.53], [6.005, 5.307, 8.122], [9.253, 5.872, 7.065], [8.88, 5.664, 13.365], [6.813, 3.597, 10.142], [2.183, 1.842, 8.311], [8.112, 10.235, 7.973], [0.698, 2.908, 6.39], [6.335, 9.004, 9.478], [9.8, 2.844, 7.237], [10.139, 6.317, 11.026], [1.001, 1.97, 9.406], [5.594, 0.103, 7.504], [3.221, 3.434, 11.963], [8.193, 1.969, 11.712], [1.512, 9.627, 7.979], [6.397, 8.003, 10.723], [10.091, 1.973, 8.574], [9.302, 7.286, 9.951], [4.222, 4.009, 9.592], [7.318, 10.379, 5.518], [6.59, 1.02, 9.826], [2.944, 4.136, 10.572], [6.43, 8.668, 12.195], [7.854, 5.862, 6.233], [1.434, 7.113, 6.216], [9.382, 10.215, 12.059], [2.872, 8.259, 9.925], [1.994, 0.681, 5.95], [9.397, 4.352, 7.604], [0.156, 9.866, 11.127], [8.626, 0.906, 12.865], [1.678, 4.185, 14.151], [0.326, 7.073, 13.725], [5.106, 7.016, 10.643], [5.011, 2.874, 6.315], [5.503, 6.865, 6.015], [4.252, 7.87, 6.023], [5.652, 2.189, 12.12], [1.356, 9.35, 12.005], [0.767, 0.792, 10.491], [9.069, 6.907, 8.328], [4.816, 9.271, 5.307], [10.034, 8.743, 10.06], [3.367, 7.54, 12.505], [6.802, 9.151, 13.71], [2.5, 8.381, 8.371], [2.096, 2.129, 6.706], [8.59, 2.023, 6.508], [3.495, 7.137, 10.936], [5.71, 4.23, 5.734], [5.738, 3.947, 8.998], [10.304, 5.904, 12.604], [7.909, 8.18, 14.422], [6.756, 2.155, 10.989], [0.796, 4.641, 12.807], [1.685, 7.072, 7.835], [0.053, 6.23, 6.097], [9.991, 10.393, 6.224], [1.025, 9.971, 6.449], [5.452, 9.024, 14.595], [6.66, 10.376, 8.685], [6.28, 5.552, 6.521], [3.852, 8.416, 7.489], [5.303, 1.534, 5.433], [3.381, 3.003, 6.281], [5.571, 2.79, 7.86], [1.128, 8.597, 5.621], [7.393, 0.159, 13.643], [5.718, 0.02, 5.88], [2.946, 6.941, 5.53], [2.992, 4.828, 17.255], [8.092, 9.431, 17.357], [6.37, 9.208, 20.873], [1.892, 2.545, 14.029], [1.857, 1.972, 16.703], [6.368, 3.961, 20.875], [0.784, 4.381, 15.481], [8.12, 3.635, 22.686], [8.12, 8.886, 22.686], [4.618, 5.076, 21.168], [6.263, 5.5, 16.862], [1.05, 10.419, 18.917], [10.035, 1.463, 18.617], [9.869, 9.209, 20.87], [1.126, 1.193, 22.633], [8.118, 10.324, 21.16], [1.101, 3.847, 17.416], [2.836, 1.144, 18.523], [9.208, 6.851, 15.056], [9.872, 1.235, 20.679], [4.62, 1.193, 22.632], [2.866, 3.962, 20.875], [5.764, 5.446, 13.363], [4.767, 3.067, 15.36], [4.62, 10.323, 21.161], [4.576, 0.044, 19.112], [1.117, 3.633, 22.693], [1.312, 7.64, 18.075], [4.386, 7.665, 18.047], [6.369, 6.485, 20.684], [2.868, 7.739, 22.265], [9.297, 5.76, 16.722], [2.868, 2.486, 22.26], [5.03, 3.965, 17.09], [9.869, 2.489, 22.261], [3.284, 7.916, 15.379], [1.058, 9.367, 17.072], [1.115, 8.886, 22.687], [1.119, 5.074, 21.168], [9.768, 6.686, 18.441], [6.298, 0.039, 16.981], [2.872, 1.239, 20.673], [8.281, 8.06, 18.808], [2.937, 6.362, 18.542], [4.615, 3.633, 22.689], [6.412, 6.639, 18.461], [4.765, 9.026, 16.565], [9.872, 3.958, 20.874], [8.112, 1.196, 22.63], [1.28, 2.501, 19.028], [1.125, 6.446, 22.637], [1.118, 10.325, 21.16], [8.119, 5.468, 19.034], [2.874, 6.489, 20.681], [2.868, 9.214, 20.878], [9.869, 6.485, 20.683], [8.121, 6.445, 22.639], [0.959, 5.3, 18.944], [6.144, 1.308, 18.55], [6.367, 1.236, 20.674], [4.62, 8.883, 22.686], [6.37, 7.737, 22.265], [3.072, 4.982, 14.202], [9.718, 3.062, 17.556], [9.869, 7.741, 22.262], [4.755, 5.326, 19.064], [1.129, 9.862, 15.095], [6.367, 2.488, 22.258], [8.121, 5.075, 21.166], [4.619, 6.442, 22.643], [9.88, 0.249, 16.95], [4.328, 2.416, 18.259], [9.529, 1.718, 13.89], [7.289, 5.65, 12.403], [6.611, 8.089, 16.965], [4.786, 3.605, 13.341], [3.231, 2.053, 15.366], [8.116, 0.354, 18.93], [7.791, 7.151, 10.608], [9.737, 8.236, 16.621], [6.723, 2.98, 17.741], [4.389, 6.654, 14.165], [0.49, 1.376, 15.172], [1.935, 8.528, 13.741], [8.153, 4.228, 17.468], [3.032, 10.091, 17.079], [1.594, 2.472, 12.145], [2.707, 5.75, 10.652]]}, "structure_after_r2SCAN": {"cell_angstrom": [10.5, 10.5, 28.0], "elements": "O Si O Si O O O O O O Si O Si O O O O Si O Si O O O Si O O Si O O O O Si Si Si O O Si O Si O O O O O O O Si Si Si O Si O Si Si O Si O O O O Si O Si Si O O O O O O Si O O Hf O O O O O O O Hf O O Hf O O Hf Hf Hf Hf O O O O O Hf O O O O O Hf O Hf Hf Hf O Hf O Hf Hf O O O Hf O Hf Hf O O O O Hf O O O O O O Hf O O Hf O O Hf O O Hf Hf O O O O Li O In Li O O O O In In In Li O Li O", "tags": "1000110001011011010110111001100111110001110011100010011110000100000001001121121222111222111222112121122121211221121121122122122221122211211222111111111111111111", "positions_angstrom": [[1.437, 3.492, 9.953], [8.499, 0.38, 6.53], [6.005, 5.307, 8.122], [9.253, 5.872, 7.065], [8.773, 5.636, 13.092], [6.795, 3.617, 10.166], [2.183, 1.842, 8.311], [8.112, 10.235, 7.973], [0.698, 2.908, 6.39], [6.317, 9.007, 9.467], [9.8, 2.844, 7.237], [10.175, 6.336, 10.874], [0.991, 2.038, 9.386], [5.594, 0.103, 7.504], [3.157, 3.224, 11.759], [8.162, 1.971, 11.69], [1.512, 9.627, 7.979], [6.372, 7.938, 10.651], [10.091, 1.973, 8.574], [9.294, 7.332, 9.911], [4.213, 4.041, 9.548], [7.318, 10.379, 5.518], [6.608, 1.036, 9.783], [2.881, 4.108, 10.472], [6.359, 8.523, 12.142], [7.854, 5.862, 6.233], [1.434, 7.113, 6.216], [9.47, 10.315, 12.171], [2.872, 8.229, 9.919], [1.994, 0.681, 5.95], [9.397, 4.352, 7.604], [0.16, 9.94, 11.139], [8.486, 0.908, 12.876], [1.566, 3.943, 13.812], [0.252, 6.967, 13.561], [5.103, 6.934, 10.52], [5.011, 2.874, 6.315], [5.503, 6.865, 6.015], [4.252, 7.87, 6.023], [5.582, 2.082, 12.021], [1.435, 9.456, 11.941], [0.805, 0.872, 10.506], [9.069, 6.907, 8.328], [4.816, 9.271, 5.307], [9.969, 8.824, 10.104], [3.403, 7.487, 12.453], [6.636, 9.095, 13.631], [2.5, 8.381, 8.371], [2.096, 2.129, 6.706], [8.59, 2.023, 6.508], [3.514, 7.081, 10.89], [5.71, 4.23, 5.734], [5.738, 3.947, 8.998], [10.247, 5.822, 12.416], [7.787, 8.237, 14.436], [6.74, 2.141, 10.954], [0.682, 4.527, 12.546], [1.685, 7.072, 7.835], [0.053, 6.23, 6.097], [9.991, 10.393, 6.224], [1.025, 9.971, 6.449], [5.263, 8.936, 14.464], [6.66, 10.376, 8.685], [6.28, 5.552, 6.521], [3.852, 8.416, 7.489], [5.303, 1.534, 5.433], [3.381, 3.003, 6.281], [5.571, 2.79, 7.86], [1.128, 8.597, 5.621], [7.19, 0.097, 13.436], [5.718, 0.02, 5.88], [2.946, 6.941, 5.53], [2.784, 4.687, 16.946], [7.93, 9.268, 17.037], [6.174, 9.038, 20.544], [1.775, 2.289, 13.704], [1.725, 1.841, 16.427], [6.171, 3.791, 20.546], [0.652, 4.096, 15.14], [7.924, 3.465, 22.357], [7.923, 8.716, 22.357], [4.421, 4.905, 20.839], [5.899, 5.429, 16.466], [0.877, 10.278, 18.626], [9.838, 1.306, 18.303], [9.672, 9.039, 20.541], [0.93, 1.023, 22.304], [7.922, 10.154, 20.831], [0.907, 3.699, 17.101], [2.654, 1.022, 18.22], [9.07, 6.752, 14.817], [9.675, 1.064, 20.35], [4.424, 1.023, 22.304], [2.67, 3.792, 20.546], [5.673, 5.324, 13.209], [4.567, 2.836, 15.144], [4.424, 10.153, 20.832], [4.42, -0.152, 18.74], [0.921, 3.463, 22.364], [1.142, 7.496, 17.833], [4.197, 7.536, 17.888], [6.173, 6.315, 20.354], [2.672, 7.569, 21.936], [9.162, 5.58, 16.4], [2.672, 2.316, 21.931], [4.805, 3.807, 16.831], [9.673, 2.318, 21.932], [3.139, 7.714, 15.296], [0.891, 9.211, 16.819], [0.918, 8.716, 22.358], [0.922, 4.904, 20.839], [9.588, 6.532, 18.143], [6.163, -0.075, 16.663], [2.675, 1.069, 20.344], [8.166, 7.938, 18.514], [2.737, 6.218, 18.232], [4.418, 3.463, 22.36], [6.188, 6.453, 18.159], [4.587, 8.944, 16.451], [9.676, 3.788, 20.545], [7.916, 1.026, 22.301], [1.08, 2.363, 18.717], [0.929, 6.276, 22.308], [0.921, 10.155, 20.831], [7.91, 5.309, 18.68], [2.677, 6.319, 20.352], [2.671, 9.043, 20.549], [9.672, 6.315, 20.354], [7.924, 6.275, 22.31], [0.762, 5.141, 18.633], [5.985, 1.176, 18.231], [6.171, 1.066, 20.345], [4.424, 8.713, 22.357], [6.174, 7.567, 21.936], [2.952, 4.779, 13.935], [9.531, 2.888, 17.226], [9.673, 7.571, 21.933], [4.56, 5.136, 18.744], [0.965, 9.738, 14.849], [6.171, 2.318, 21.929], [7.924, 4.905, 20.837], [4.423, 6.272, 22.314], [9.717, 0.058, 16.682], [4.159, 2.281, 18.045], [9.125, 1.713, 14.087], [7.168, 5.42, 12.132], [6.393, 7.96, 16.8], [4.683, 3.496, 13.186], [3.087, 1.78, 15.098], [7.93, 0.208, 18.611], [7.783, 7.131, 10.537], [9.624, 8.047, 16.379], [6.535, 2.874, 17.448], [4.312, 6.462, 14.138], [0.342, 1.26, 14.923], [1.892, 8.389, 13.606], [8.01, 4.029, 17.094], [2.83, 9.99, 16.784], [2.201, 1.592, 11.995], [2.696, 5.71, 10.673]]}, "run_times": ["melt and quench of 2 cells with the learned potential PET-MAD, 64 runs (160 atoms): 4,083 to 8,524 s each on 4 vCPUs (AMD EPYC).", "r²SCAN relaxation, 127 runs (160 atoms): 105 to 904 s each on 16 vCPUs (AMD EPYC, Intel Xeon).", "HSE06 single point, 4 runs (160 atoms): 442 to 1,433 s each on 16 vCPUs (AMD EPYC, Intel Xeon)."]}